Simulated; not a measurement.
{"material": "amorphous C₅₄H₄₆ at 1.783 g/cm³", "family": "covalent amorphous films", "design": {"base": "C", "second": "H", "second_percent": 46, "third": null, "third_percent": 0, "fourth": null, "fourth_percent": 0, "packing": 76}, "nominal_atomic_percent": {"C": 54.0, "H": 46.0}, "method": "One cell of this glass, which learned potentials quenched from the melt and DFT then relaxed. One cell's values scatter about the glass's. Springs hindered gas molecules from forming while it was hot, and where there is Si they also hinder any O from bonding to C or H. The density is an input. So fast a quench leaves far more dangling bonds than a real film has, and the composition may really crystallise or unmix. VASP then calculated the cells in r²SCAN+rVV10 at one k-point, without spin. A cell counts as relaxed if no force is over 0.15 eV/Å. A learned potential proposes how the ions follow a strain or a field, and directions in which it slides are pinned. That can leave one cell's modulus a fifth too high. The moduli are Voigt's averages, an upper bound. Neighbours are counted within 0.4 Å of the sum of their covalent radii but not across four-membered rings, and their means are over the atoms other than hydrogen. The mean bond length averages each kind of bond's median, and leaves out bonds to hydrogen. The formation energy is from the elements' crystals and molecules, whose runs had their own cutoff and k-meshes, with no correction. The electrons' responses are plain r²SCAN's. The spectrum is of independent electrons on a finer mesh, with the empty bands raised by HSE06's shift. The index is at 633 nm, from ε∞ in a finite field, with that spectrum's dispersion. A defect's absorption can pull a cell's index below √ε∞.", "check_against_measurements": {"summary": "Against measurements on deposited films, at their measured densities, this method's mean error, and its root-mean-square error in a change, were: Young's modulus 15% high and 31% (9 cases, and 4 with no value); index 31% high and 76% (10 cases, and 7 with no value); dielectric constant κ 4% low and 23% (13 cases, and 1 with no value). Over amorphous materials of all sorts, they were 1% high and 2% for 50 bond lengths, and 1% high and 13% for 53 coordination numbers. The index did no better than predicting no change. No formation energy or thermal conductivity was compared.", "properties": {"Young's modulus": {"bar": "missed, with an error in a change of 31%, against a bar of 22% and 143% for predicting no change", "least_change_taken_as_resolved": "37%"}, "dielectric constant κ": {"bar": "missed, with an error in a change of 23%, against a bar of 15% and 40% for predicting no change", "least_change_taken_as_resolved": "27%"}, "mean bond length": {"bar": "missed, with an error in a change of 2.7% among films, against a bar of 2% and 22% for predicting no change", "least_change_taken_as_resolved": "4%"}, "mean coordination number": {"bar": "missed, with an error in a change of 13% (15% among films), against a bar of 10% and 69% for predicting no change", "least_change_taken_as_resolved": "17%"}}, "failed": {"refractive index": "an error in a change of 76%, against a bar of 3.5% and 18% for predicting no change"}}, "atoms_in_the_cell": {"C": 79, "H": 68}, "density_g_per_cm3": 1.783, "youngs_modulus_gpa": 85.673, "mean_coordination": 3.392, "mean_bond_length_angstrom": 1.443, "formation_energy_ev_per_atom": 0.081, "pressure_gpa": 10.42, "bulk_modulus_gpa": 88.995, "shear_modulus_gpa": 31.978, "hse06_gap_between_levels_at_gamma_ev": 0.172, "failures": ["It gave no response to a field. Its gap in r²SCAN is under 0.25 eV, which is too narrow for a finite field."], "structure_from_the_learned_potential": {"cubic_cell_side_angstrom": 9.822, "positions_angstrom": {"C": [[0.066, 3.23, 1.574], [1.665, 8.192, 4.395], [9.608, 4.118, 3.899], [5.727, 7.385, 4.549], [7.974, 8.527, 2.734], [5.415, 4.447, 0.732], [3.356, 0.23, 1.664], [6.78, 5.174, 2.993], [3.262, 2.578, 7.313], [8.34, 8.927, 8.508], [9.226, 9.197, 6.258], [2.179, 3.442, 0.375], [6.034, 3.478, 1.513], [8.888, 5.901, 8.305], [7.226, 9.629, 9.227], [4.777, 2.354, 7.509], [2.406, 1.946, 0.182], [9.276, 3.061, 2.922], [7.121, 8.065, 6.411], [5.779, 6.039, 2.487], [7.816, 2.773, 2.939], [3.453, 5.739, 6.378], [2.952, 5.143, 5.19], [2.318, 2.416, 2.502], [1.543, 3.524, 1.743], [8.153, 8.737, 7.016], [0.517, 9.658, 7.181], [4.042, 6.306, 9.067], [5.719, 2.067, 1.223], [3.559, 9.137, 0.515], [0.356, 6.403, 8.308], [5.366, 7.229, 3.126], [0.535, 2.254, 6.251], [4.498, 0.054, 5.898], [1.073, 6.105, 1.753], [4.571, 5.202, 7.018], [1.547, 5.279, 4.973], [4.141, 8.253, 7.65], [9.211, 9.033, 4.863], [2.575, 6.465, 7.203], [8.386, 5.336, 7.152], [6.966, 1.109, 9.019], [8.805, 4.31, 4.994], [4.154, 7.899, 1.111], [4.601, 5.212, 8.416], [3.721, 8.929, 6.578], [9.728, 9.588, 8.611], [1.206, 6.219, 7.197], [8.056, 8.515, 4.239], [6.345, 1.485, 4.627], [7.837, 1.932, 8.13], [7.538, 2.305, 4.336], [4.136, 9.504, 2.803], [1.013, 4.749, 3.809], [7.961, 5.908, 9.475], [5.205, 5.722, 1.255], [4.683, 3.392, 4.501], [2.443, 1.339, 7.425], [4.972, 2.04, 4.639], [3.43, 3.939, 4.678], [0.64, 9.27, 4.04], [2.671, 1.371, 1.522], [1.228, 1.142, 6.929], [4.416, 6.649, 0.536], [4.049, 1.097, 5.15], [5.291, 2.843, 8.792], [7.653, 3.459, 5.279], [3.236, 7.231, 8.261], [5.088, 4.149, 9.225], [9.297, 8.171, 2.075], [4.569, 8.134, 2.414], [7.021, 8.008, 5.024], [1.688, 4.862, 2.488], [0.699, 5.593, 6.043], [9.188, 5.17, 6.025], [5.935, 1.923, 9.61], [6.917, 3.881, 2.496], [0.441, 9.245, 2.524], [9.668, 6.73, 2.429]], "H": [[7.194, 7.867, 2.385], [0.558, 9.014, 9.27], [7.802, 4.887, 0.002], [2.468, 7.69, 8.877], [2.752, 5.062, 2.63], [1.552, 1.486, 9.514], [6.381, 0.562, 4.046], [7.288, 2.805, 7.816], [5.55, 9.78, 6.101], [4.254, 9.589, 9.612], [9.735, 2.316, 0.993], [7.776, 3.082, 6.28], [5.695, 6.392, 5.008], [3.257, 2.859, 2.814], [9.765, 6.682, 3.509], [5.327, 2.754, 6.666], [0.815, 5.782, 0.75], [6.978, 6.277, 9.179], [2.621, 9.029, 9.801], [9.66, 0.752, 9.052], [1.273, 8.871, 7.163], [5.483, 4.08, 4.329], [8.315, 6.495, 0.487], [7.391, 5.533, 3.805], [2.613, 3.277, 4.469], [4.917, 7.913, 5.04], [2.711, 8.774, 6.268], [5.104, 8.442, 8.101], [1.208, 2.845, 5.639], [8.395, 7.942, 8.943], [3.592, 9.542, 3.725], [3.124, 3.974, 0.371], [8.688, 2.328, 8.69], [9.418, 4.042, 1.016], [1.833, 2.037, 3.397], [3.085, 3.031, 6.347], [1.415, 7.701, 5.321], [0.106, 2.955, 6.969], [9.732, 2.146, 3.325], [2.896, 0.524, 7.957], [5.003, 0.306, 2.994], [5.212, 4.535, 6.478], [7.693, 9.533, 2.398], [2.909, 3.347, 7.998], [0.061, 0.381, 2.159], [4.66, 1.96, 1.448], [7.359, 5.004, 7.158], [6.559, 1.128, 5.639], [7.704, 1.943, 2.251], [6.753, 4.062, 5.329], [1.412, 9.109, 2.063], [9.56, 1.892, 5.623], [1.863, 6.849, 1.632], [2.982, 1.253, 5.076], [4.974, 1.29, 7.499], [1.734, 7.434, 3.63], [6.351, 7.579, 6.992], [1.062, 0.415, 4.329], [0.73, 6.895, 9.187], [8.214, 1.391, 7.27], [9.173, 8.27, 0.996], [6.245, 1.325, 1.802], [8.351, 1.609, 4.553], [2.66, 8.579, 4.497], [1.546, 3.887, 9.427], [8.805, 6.099, 2.226], [3.268, 1.746, 9.392], [6.595, 9.04, 0.064]]}}, "structure_relaxed_by_dft": {"cubic_cell_side_angstrom": 9.822, "positions_angstrom": {"C": [[0.063, 3.267, 1.585], [1.676, 8.26, 4.389], [9.621, 4.181, 3.909], [5.706, 7.4, 4.564], [7.949, 8.549, 2.738], [5.388, 4.418, 0.767], [3.405, 0.265, 1.645], [6.758, 5.166, 3.025], [3.229, 2.564, 7.29], [8.336, 8.86, 8.519], [9.227, 9.151, 6.273], [2.135, 3.453, 0.327], [6.045, 3.453, 1.53], [8.932, 5.888, 8.349], [7.169, 9.514, 9.212], [4.738, 2.334, 7.493], [2.36, 1.944, 0.162], [9.297, 3.104, 2.945], [7.13, 7.989, 6.42], [5.756, 6.022, 2.52], [7.84, 2.788, 2.983], [3.512, 5.737, 6.385], [2.981, 5.146, 5.208], [2.363, 2.466, 2.469], [1.548, 3.561, 1.72], [8.165, 8.654, 7.031], [0.504, 9.633, 7.207], [4.104, 6.302, 9.069], [5.84, 2.034, 1.179], [3.555, 9.136, 0.511], [0.41, 6.403, 8.331], [5.351, 7.229, 3.142], [0.51, 2.248, 6.291], [4.484, 0.06, 5.869], [1.049, 6.142, 1.75], [4.649, 5.206, 7.003], [1.574, 5.303, 4.987], [4.192, 8.274, 7.646], [9.198, 9.036, 4.871], [2.636, 6.479, 7.206], [8.418, 5.338, 7.198], [6.829, 0.958, 8.928], [8.829, 4.351, 5.014], [4.144, 7.883, 1.121], [4.678, 5.213, 8.411], [3.728, 8.941, 6.589], [9.683, 9.602, 8.628], [1.256, 6.217, 7.225], [8.04, 8.519, 4.245], [6.372, 1.494, 4.638], [7.657, 1.767, 7.979], [7.568, 2.325, 4.381], [4.163, 9.52, 2.799], [1.046, 4.796, 3.81], [8.007, 5.899, 9.527], [5.186, 5.694, 1.288], [4.714, 3.396, 4.511], [2.428, 1.315, 7.415], [4.994, 2.054, 4.636], [3.448, 3.962, 4.659], [0.619, 9.319, 4.044], [2.714, 1.409, 1.499], [1.206, 1.118, 6.938], [4.407, 6.626, 0.558], [4.047, 1.107, 5.131], [5.253, 2.814, 8.783], [7.688, 3.48, 5.321], [3.313, 7.241, 8.263], [5.075, 4.127, 9.239], [9.279, 8.211, 2.084], [4.568, 8.134, 2.42], [7.017, 7.979, 5.031], [1.701, 4.907, 2.466], [0.727, 5.604, 6.068], [9.212, 5.203, 6.052], [5.875, 1.855, 9.559], [6.908, 3.865, 2.529], [0.416, 9.301, 2.526], [9.668, 6.778, 2.465]], "H": [[7.18, 7.874, 2.382], [0.528, 9.099, 9.333], [7.821, 4.878, 0.049], [2.55, 7.686, 8.896], [2.768, 5.114, 2.577], [1.482, 1.456, 9.563], [6.415, 0.595, 4.016], [7.008, 2.481, 7.499], [5.541, 9.758, 6.043], [4.224, 9.536, 9.552], [9.71, 2.353, 1.0], [7.872, 3.106, 6.314], [5.616, 6.425, 5.056], [3.302, 2.936, 2.758], [9.802, 6.757, 3.545], [5.276, 2.734, 6.646], [0.741, 5.811, 0.76], [7.032, 6.301, 9.233], [2.587, 9.026, 0.019], [9.547, 0.788, 9.015], [1.265, 8.846, 7.216], [5.52, 4.076, 4.322], [8.372, 6.472, 0.549], [7.379, 5.532, 3.83], [2.632, 3.318, 4.402], [4.912, 7.987, 5.023], [2.711, 8.745, 6.313], [5.172, 8.461, 8.067], [1.181, 2.817, 5.647], [8.456, 7.888, 8.97], [3.601, 9.548, 3.71], [3.081, 3.986, 0.274], [8.385, 2.372, 8.538], [9.416, 4.088, 1.033], [1.893, 2.076, 3.374], [3.069, 2.989, 6.303], [1.405, 7.705, 5.278], [0.13, 2.967, 7.026], [9.776, 2.198, 3.352], [2.892, 0.502, 7.945], [5.051, 0.301, 2.985], [5.248, 4.501, 6.457], [7.646, 9.554, 2.404], [2.867, 3.353, 7.952], [0.021, 0.436, 2.159], [4.798, 1.814, 1.498], [7.389, 4.999, 7.206], [6.561, 1.106, 5.643], [7.75, 1.937, 2.317], [6.776, 4.065, 5.41], [1.392, 9.185, 2.059], [9.503, 1.898, 5.695], [1.834, 6.89, 1.59], [2.983, 1.283, 5.035], [4.924, 1.267, 7.5], [1.823, 7.549, 3.583], [6.372, 7.476, 6.998], [1.011, 0.478, 4.343], [0.792, 6.918, 9.199], [8.178, 1.185, 7.227], [9.158, 8.289, 1.0], [6.459, 1.309, 1.688], [8.383, 1.624, 4.59], [2.639, 8.704, 4.565], [1.47, 3.873, 9.386], [8.796, 6.139, 2.308], [3.189, 1.731, 9.331], [6.593, 8.923, 0.103]]}}, "run_times": ["melt and quenches on learned NEPs in LAMMPS, and an anneal on PET-MAD-S 1.6, 6 runs (147 to 148 atoms): 8,649 to 10,499 s each on 4 vCPUs (AMD EPYC).", "r²SCAN+rVV10 relaxation in VASP, 6 runs (147 to 148 atoms): 287 to 959 s each on 16 vCPUs (AMD EPYC, Intel Xeon).", "r²SCAN response to a field in VASP, 2 runs (148 atoms): 907 to 1,031 s each on 16 vCPUs (AMD EPYC).", "r²SCAN+rVV10 force constants in VASP, 2 runs (148 atoms): 446 to 688 s each on 16 vCPUs (AMD EPYC, Intel Xeon).", "r²SCAN+rVV10 elastic constants in VASP, 6 runs (147 to 148 atoms): 874 to 1,188 s each on 16 vCPUs (AMD EPYC, Intel Xeon).", "HSE06 levels in VASP, 4 runs (147 to 148 atoms): 65 to 433 s each on 16 vCPUs (AMD EPYC).", "r²SCAN optical spectrum in VASP, 4 runs (147 to 148 atoms): 304 to 501 s each on 16 vCPUs (AMD EPYC).", "r²SCAN response to a field in VASP, with no result, 2 runs: 53 to 3,083 s each on 16 vCPUs (AMD EPYC, Intel Xeon)."]}